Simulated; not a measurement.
{"formula": "Na2TiV2S6", "space_group": "C2/m", "property": "electric field gradients and quadrupole couplings", "method": {"name": "r²SCAN", "program": "dft", "known_error": "In our tests on 74 crystals, none a known magnet or with a U, 83 quadrupole couplings lay typically 10% from the measured ones, but small ones can be far off, and in four salts with nearly degenerate d orbitals Fe's Mössbauer splittings were mostly 1.6 to 3 times too large."}, "notes": ["The gradients are for atoms at rest. Vzz is the tensor's principal value of largest size. A coupling is the size of eQVzz/h, for the isotope's tabulated quadrupole moment Q (Stone, IAEA, INDC(NDS)-0833, 2021). A site's number counts its element's sites in the structure's order.", "The gradients are those of the magnetic state, whose order, uneven filling of the orbitals or slight distortion can give a site a gradient or an asymmetry that the structure's symmetry forbids. Where it makes a site's atoms differ, the largest is given. An NQR line leaves out the hyperfine field of that order, which would split it.", "The remaining notes are on the crystal's structure and ground state.", "r²SCAN can give a metal moments that are too large, or that the real one lacks, and can choose the wrong order."], "caution": "Some of these results are doubtful; see the notes after them.", "values": {"sites": {"Na": {"Vzz_1e21_V_per_m2": -0.54, "asymmetry": 0.34, "Vzz_axis": "at 36° to its shortest bond (to S)", "isotope": "23Na", "quadrupole_coupling_size_MHz": 1.36, "highest_NQR_line_MHz": 0.691}, "Ti": {"Vzz_1e21_V_per_m2": 2.55, "asymmetry": 0.34, "isotope": "49Ti", "quadrupole_coupling_size_MHz": 15.2, "highest_NQR_line_MHz": 3.22}, "V": {"Vzz_1e21_V_per_m2": -2.57, "asymmetry": 0.56, "isotope": "51V", "quadrupole_coupling_size_MHz": 3.23, "highest_NQR_line_MHz": 0.67}, "S1": {"Vzz_1e21_V_per_m2": -2.46, "asymmetry": 0.69, "isotope": "33S", "quadrupole_coupling_size_MHz": 4.12, "highest_NQR_line_MHz": 2.22}, "S2": {"Vzz_1e21_V_per_m2": 1.82, "asymmetry": 0.75, "isotope": "33S", "quadrupole_coupling_size_MHz": 3.05, "highest_NQR_line_MHz": 1.66}}}, "structure": {"cell": {"a": 6.063, "b": 10.361, "c": 7.011, "beta": 105.73}, "sites": [["Na", "4g", 0, 0.1728, 0], ["Ti", "2c", 0, 0, 0.5], ["V", "4h", 0, 0.3464, 0.5], ["S", "4i", 0.2675, 0, 0.2868], ["S", "8j", 0.227, 0.1685, 0.7002]], "relaxed_in": "r²SCAN", "starting_structure": "a calculated one from the Alexandria database"}, "ground_state": {"method": "r²SCAN", "program": "dft", "energy_above_hull_meV_per_atom": 0, "magnetic_order": "ferromagnetic", "kind_of_order_is_decided_in_this_method": false}, "notes_on_the_results": {"notes": ["At Ti, V, S1 and S2, a coarser mesh of k-points may change the gradient by up to a quarter, or by 0.04 × 10²¹ V/m² where it is small.", "The remaining notes are on the crystal's structure and ground state.", "The magnetic order is undecided, since the lowest states are too close to rank with confidence.", "The ground state's bands, in r²SCAN, touch or overlap only slightly, and that functional can close a real gap."]}, "run_times": {"this_property": ["r²SCAN single point with electric field gradients, 2 runs (11 atoms, spin-polarised): 17 s (448 k-points) and 47 s (864 k-points) on 16 vCPUs (AMD EPYC)."]}}